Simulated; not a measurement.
{"formula": "Ca3EuN2I2", "space_group": "P3m1", "property": "magnetic ground state among collinear orders", "method": {"name": "r²SCAN", "program": "dft", "known_error": "On compounds whose moments are Eu's in our tests, it told rightly whether a magnet has a net moment or is an antiferromagnet in 40 of 65, gave a net moment to 25 of the 51 antiferromagnets, and gave moments to all 6 that have no magnetic order. Its competing phases and elements may have used any of our builds. Put on one zero, their energies agreed within 0.13 meV per atom in nine of ten, but about one magnetic run in fifty ended in another state."}, "notes": ["The moments are spins alone, and a site's is that within a sphere whose radius is about 0.4 of its atom's shortest bond.", "A label such as N2 counts that element's sites, in the structure's order.", "The values with spin–orbit coupling rest on a further run, with no atom moved and the spins started along c. All the others leave it out.", "r²SCAN can make the volume of a compound of divalent Eu 5% too small.", "r²SCAN puts europium's filled 4f states too high, so the real gap may be much wider than r²SCAN's.", "The ground state's two gaps alone don't show whether spin–orbit coupling has inverted the bands.", "With spin–orbit coupling a gap in r²SCAN is usually too narrow, unless the bands are inverted, so it needn't be nearer the real one than the gap without."], "caution": "Some of these results are doubtful; see the notes after them.", "values": {"magnetic_order": "ferromagnetic", "kind_of_order_is_decided_in_this_method": false, "net_moment_μB_per_formula_unit": 7.0, "magnetisation_T": 0.44, "site_moments_μB": {"Eu": 6.68, "N2": -0.11}, "with_spin_orbit": {"sizes_of_spin_moments_μB": {"Eu": 6.64}, "net_spin_moment_μB_per_formula_unit": 6.98}, "without_it_on_the_same_k_points": {"sizes_of_spin_moments_μB": {"Eu": 6.68}, "net_spin_moment_μB_per_formula_unit": 7.0}, "list_of_orders": [{"order": "parallel spins", "energy_meV_per_magnetic_atom": 0}, {"order": "spins opposed in none of the Eu–Eu pairs at 3.82 Å, none at 6.62 Å and all at 14.72 Å", "energy_meV_per_magnetic_atom": 0.0}, {"order": "spins opposed in 1/3 of the Eu–Eu pairs at 3.82 Å, 2/3 at 6.62 Å and none at 14.72 Å", "energy_meV_per_magnetic_atom": 16.9}, {"order": "spins opposed in 2/3 of the Eu–Eu pairs at 3.82 Å, 1/3 at 6.62 Å and all at 14.72 Å", "energy_meV_per_magnetic_atom": 33}]}, "structure": {"cell": {"a": 3.824, "c": 14.717}, "sites": [["Ca", "1a", 0, 0, 0], ["Ca", "1a", 0, 0, 0.3304], ["Ca", "1b", "1/3", "2/3", 0.4919], ["Eu", "1b", "1/3", "2/3", 0.8295], ["N", "1c", "2/3", "1/3", 0.41], ["N", "1c", "2/3", "1/3", 0.9172], ["I", "1a", 0, 0, 0.6561], ["I", "1b", "1/3", "2/3", 0.1636]], "relaxed_in": "r²SCAN", "starting_structure": "a calculated one from the Open Quantum Materials Database"}, "ground_state": {"method": "r²SCAN", "program": "dft", "energy_above_hull_meV_per_atom": 5}, "notes_on_the_results": {"notes": ["By their coarse meshes of k-points, the list's energies can be several meV off.", "The magnetic order is undecided, since the lowest states are too close to rank with confidence. One of them has opposed spins and no net moment, and the values are for another.", "This is the lowest state found from six collinear starts. The list's distances and energies, per Eu, are from rougher runs with fewer k-points, on the structure relaxed from parallel spins. With the full k-points, and relaxed only where that promised a gain, the best other state lies within 0.1 meV per Eu of it. The list leaves out further states, from +33 up."]}}